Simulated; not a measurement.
{"material": "V₃Sn on O-terminated diamond(110)", "family": "contacts to diamond", "design": {"semiconductor": "diamond", "face": "(110)", "contact": "V3Sn", "termination": "O"}, "name": "V₃Sn on O-terminated diamond(110)", "semiconductor": "diamond", "semiconductor_face": "(110)", "contact": "V3Sn", "contact_structure": "relaxed from COD 1540204", "contact_space_group": "Pm-3n", "spin": "none, so any magnetic order is left out", "terminating_element": "O", "segregated_element": null, "method": "Periodic cells of alternating semiconductor and contact, each with two interfaces and its own orientation of the contact, which takes the strain. The learned potential PET-MAD chose each cell's endings and arrangement. Our DFT code then relaxed all but the semiconductor's middle in r²SCAN (PAW, 480 eV). A barrier joins r²SCAN's Fermi level to the bulk's HSE06 band edges through the electrostatic potential in that middle, with spin–orbit coupling in the valence edge. It and the interface energy are means of the cell's two interfaces. The interface energy is against the bulk semiconductor and the strained contact, whose strain energy is the learned potential's, at the chemical potentials given, which are in the middle of any range that is left free, and against the pure element for any added atoms. That with no reservoir has each cell at the potentials that favour it least, of those that the two crystals allow. A relaxation has settled once its forces are under 0.12 eV/Å and the next step promises under 0.03 eV, or once they are under 0.35 eV/Å and two steps have gained under 0.03 eV.", "check_against_measurements": {"summary": "This method failed its comparison with measurements on such contacts. Against published hole barriers of 38 contacts on bare or terminated diamond, it was 0.62 eV off (root mean square), and 0.31 eV too high on average. The difference between two contacts or terminations was 0.66 eV off, which ties with the 0.67 eV of predicting none. Compounds and interface energies are unchecked. That comparison came before terminated faces were made to keep their order, and a rerun of most of those cases was no better. The calculated gap is 5.30 eV, against a measured 5.47 (as quoted by Baumann and Nemanich, Journal of Applied Physics 83, 2072, 1998). So these values are this method's, and aren't known to be a real contact's.", "properties": {}}, "notes": ["with one cell, the barrier is that of the arrangement found, and another search could give a different one", "the interface energy includes the added atoms' binding, against their own gas or crystal, so it can be negative", "every interface is clean and at 0 K; the search lets the outer 3 to 4 Å of each crystal mix, which for a reactive metal can take up most or all of the contact, as that may be only 11 Å thick", "the search is short and can miss the lowest arrangement, and the barriers have no image lowering or band bending", "the k-mesh is shifted to leave out the zone's centre, so states at a band's very edge aren't sampled; a negative barrier means that the Fermi level lies in the band, and its size is rough", "VASP supplied the band edges' small steps from the k-mesh to the true extrema, and the spin–orbit shift", "each face has one terminating atom for each of its outer atoms, and the search favoured arrangements that keep that layer on it under the contact"], "electron_barrier_eV": 3.22, "hole_barrier_eV": 2.08, "hse06_band_gap_eV": 5.3, "interface_energy_J_per_m2": -3.61, "interface_energy_with_no_reservoir_J_per_m2": -3.57, "values_are": "means over the cells", "cells_without_a_result": 0, "barrier_standard_error_eV": 0.52, "barrier_standard_error_is": "from the 0.52 eV by which such a contact's cells usually scatter", "chemical_potentials_against_the_elements_eV": {"C": 0.0, "V": -0.09, "Sn": -0.27}, "cells": [{"contact_face": "(110)", "contact_strains_percent": [2.0, 2.0], "area_angstrom2": 35.9, "formula": "C128O16Sn8V26", "electron_barrier_eV": 3.22, "hole_barrier_eV": 2.08, "interface_energy_J_per_m2": -3.61, "k_mesh": [6, 4, 1], "largest_force_eV_per_angstrom": 0.28, "relaxation_settled": true, "thickest_mixed_layer_angstrom": 0.0, "contact_atoms": 34, "contact_atoms_over_3.6_angstrom_from_the_semiconductors": 26, "structure_from_the_learned_potential": {"lattice_angstrom": [[5.035, 0.0, 0.0], [0.0, 7.121, 0.0], [1.253, -1.772, 36.906]], "species": ["V", "V", "Sn", "Sn", "V", "V", "V", "V", "O", "O", "O", "O", "O", "O", "O", "O", "C", "C", "C", "C", "C", "C", "C", "C", "C", "C", "C", "C", "C", "C", "C", "C", "C", "C", "C", "C", "C", "C", "C", "C", "C", "C", "C", "C", "C", "C", "C", "C", "C", "C", "C", "C", "C", "C", "C", "C", "C", "C", "C", "C", "C", "C", "C", "C", "C", "C", "C", "C", "C", "C", "C", "C", "C", "C", "C", "C", "C", "C", "C", "C", "C", "C", "C", "C", "C", "C", "C", "C", "C", "C", "C", "C", "C", "C", "C", "C", "C", "C", "C", "C", "C", "C", "C", "C", "C", "C", "C", "C", "C", "C", "C", "C", "C", "C", "C", "C", "C", "C", "C", "C", "C", "C", "C", "C", "C", "C", "C", "C", "C", "C", "C", "C", "C", "C", "C", "C", "C", "C", "C", "C", "C", "C", "C", "C", "O", "O", "O", "O", "O", "O", "O", "O", "V", "V", "V", "V", "Sn", "Sn", "V", "V", "V", "V", "V", "V", "Sn", "Sn", "V", "V", "V", "V", "V", "V", "Sn", "Sn", "V", "V", "V", "V"], "cartesian_positions_angstrom": [[5.029, 4.23, -14.125], [2.512, 2.484, -14.117], [2.512, 5.256, -13.436], [5.03, 1.47, -13.413], [5.033, 5.954, -12.106], [2.516, 0.837, -12.034], [1.256, 3.378, -11.772], [3.776, 3.379, -11.773], [3.796, 5.123, -10.951], [1.233, 5.125, -10.949], [1.258, 1.663, -10.869], [3.78, 1.662, -10.87], [2.514, 6.954, -10.554], [-0.001, 6.979, -10.551], [5.033, 3.449, -10.354], [2.518, 3.504, -10.337], [3.781, 5.398, -9.49], [1.25, 5.397, -9.488], [2.516, 6.241, -9.424], [1.268, 1.844, -9.42], [3.765, 1.842, -9.42], [5.034, 6.246, -9.412], [5.034, 2.652, -9.291], [2.518, 2.677, -9.286], [3.771, 0.861, -8.216], [1.256, 0.862, -8.216], [3.778, 4.445, -8.205], [1.256, 4.446, -8.204], [5.03, 0.003, -8.178], [2.514, 0.001, -8.181], [2.516, 3.58, -8.11], [5.033, 3.571, -8.118], [1.256, 5.353, -6.933], [3.776, 5.353, -6.937], [3.775, 1.787, -6.93], [1.257, 1.784, -6.928], [5.033, 6.238, -6.923], [2.518, 6.235, -6.926], [2.515, 2.677, -6.889], [5.035, 2.675, -6.895], [1.259, 4.449, -5.668], [3.777, 4.45, -5.672], [3.774, 0.888, -5.675], [1.261, 0.888, -5.67], [2.517, -0.001, -5.665], [5.036, 7.122, -5.662], [2.518, 3.56, -5.645], [-0.0, 3.556, -5.648], [3.776, 5.342, -4.411], [1.258, 5.341, -4.409], [2.517, 6.23, -4.407], [5.036, 6.229, -4.405], [1.261, 1.779, -4.404], [3.775, 1.777, -4.408], [2.519, 2.669, -4.398], [5.036, 2.665, -4.398], [0.0, 0.0, -3.147], [3.777, 4.451, -3.147], [0.0, 3.561, -3.147], [3.777, 0.89, -3.147], [2.518, 0.0, -3.147], [1.259, 4.451, -3.147], [2.518, 3.561, -3.147], [1.259, 0.89, -3.147], [1.259, 1.78, -1.888], [0.0, 6.231, -1.888], [1.259, 5.341, -1.888], [0.0, 2.67, -1.888], [3.777, 1.78, -1.888], [2.518, 6.231, -1.888], [3.777, 5.341, -1.888], [2.518, 2.67, -1.888], [2.518, 3.561, -0.629], [1.259, 0.89, -0.629], [2.518, 0.0, -0.629], [1.259, 4.451, -0.629], [0.0, 3.561, -0.629], [3.777, 0.89, -0.629], [0.0, 0.0, -0.629], [3.777, 4.451, -0.629], [3.777, 5.341, 0.629], [2.518, 2.67, 0.629], [3.777, 1.78, 0.629], [2.518, 6.231, 0.629], [1.259, 5.341, 0.629], [0.0, 2.67, 0.629], [1.259, 1.78, 0.629], [0.0, 6.231, 0.629], [0.0, 0.0, 1.888], [3.777, 4.451, 1.888], [0.0, 3.561, 1.888], [3.777, 0.89, 1.888], [2.518, 0.0, 1.888], [1.259, 4.451, 1.888], [2.518, 3.561, 1.888], [1.259, 0.89, 1.888], [1.259, 1.78, 3.147], [0.0, 6.231, 3.147], [1.259, 5.341, 3.147], [0.0, 2.67, 3.147], [3.777, 1.78, 3.147], [2.518, 6.231, 3.147], [3.777, 5.341, 3.147], [2.518, 2.67, 3.147], [1.257, 0.896, 4.402], [3.774, 0.893, 4.406], [2.52, 3.57, 4.406], [1.258, 4.453, 4.408], [3.78, 4.454, 4.409], [2.513, 0.007, 4.403], [5.036, 3.564, 4.405], [5.036, 0.008, 4.397], [1.26, 1.794, 5.644], [3.774, 1.789, 5.651], [2.518, 2.687, 5.67], [1.26, 5.352, 5.66], [5.032, 2.687, 5.676], [3.777, 5.351, 5.661], [-0.0, 6.243, 5.667], [2.519, 6.242, 5.669], [1.257, 0.906, 6.885], [3.777, 0.899, 6.893], [3.774, 4.465, 6.918], [1.258, 4.465, 6.921], [2.514, 7.131, 6.93], [0.002, 7.132, 6.927], [2.516, 3.576, 6.945], [5.034, 3.58, 6.948], [1.256, 1.8, 8.112], [3.775, 1.791, 8.123], [3.776, 5.346, 8.18], [1.258, 5.343, 8.18], [2.518, 2.664, 8.209], [5.03, 2.666, 8.208], [2.514, 6.207, 8.218], [0.002, 6.21, 8.213], [1.258, 0.898, 9.288], [3.775, 0.88, 9.301], [3.775, 4.47, 9.413], [0.007, 0.066, 9.423], [2.507, 0.065, 9.425], [1.26, 4.466, 9.427], [5.027, 3.623, 9.491], [2.524, 3.62, 9.49], [1.252, 1.723, 10.34], [3.777, 1.686, 10.361], [3.778, 5.2, 10.553], [1.258, 5.182, 10.555], [0.002, 7.01, 10.875], [2.516, 7.009, 10.877], [5.006, 3.346, 10.953], [2.538, 3.351, 10.954], [5.031, 1.603, 11.781], [2.513, 1.605, 11.778], [1.259, 6.177, 12.043], [3.772, 4.184, 12.111], [3.773, 6.816, 13.412], [1.252, 3.483, 13.435], [1.254, 0.713, 14.121], [3.768, 2.451, 14.13], [5.027, 5.147, 15.141], [2.516, 5.149, 15.139], [1.249, 2.445, 15.959], [3.768, 0.721, 15.948], [1.251, 6.947, 16.76], [3.767, 3.344, 16.76], [1.249, 4.29, 17.536], [3.768, 6.006, 17.536], [5.028, 1.585, 18.453], [2.51, 1.585, 18.454], [1.249, 6.008, 19.375], [3.768, 4.289, 19.374], [1.25, 3.344, 20.146], [3.767, 6.949, 20.147], [1.248, 0.722, 20.962], [3.767, 2.446, 20.949], [5.03, 5.149, 21.765], [2.506, 5.15, 21.765]]}, "structure_relaxed_in_r2scan": {"lattice_angstrom": [[5.035, 0.0, 0.0], [0.0, 7.121, 0.0], [1.256, -1.78, 36.94]], "species": ["V", "V", "Sn", "Sn", "V", "V", "V", "V", "O", "O", "O", "O", "O", "O", "O", "O", "C", "C", "C", "C", "C", "C", "C", "C", "C", "C", "C", "C", "C", "C", "C", "C", "C", "C", "C", "C", "C", "C", "C", "C", "C", "C", "C", "C", "C", "C", "C", "C", "C", "C", "C", "C", "C", "C", "C", "C", "C", "C", "C", "C", "C", "C", "C", "C", "C", "C", "C", "C", "C", "C", "C", "C", "C", "C", "C", "C", "C", "C", "C", "C", "C", "C", "C", "C", "C", "C", "C", "C", "C", "C", "C", "C", "C", "C", "C", "C", "C", "C", "C", "C", "C", "C", "C", "C", "C", "C", "C", "C", "C", "C", "C", "C", "C", "C", "C", "C", "C", "C", "C", "C", "C", "C", "C", "C", "C", "C", "C", "C", "C", "C", "C", "C", "C", "C", "C", "C", "C", "C", "C", "C", "C", "C", "C", "C", "O", "O", "O", "O", "O", "O", "O", "O", "V", "V", "V", "V", "Sn", "Sn", "V", "V", "V", "V", "V", "V", "Sn", "Sn", "V", "V", "V", "V", "V", "V", "Sn", "Sn", "V", "V", "V", "V"], "cartesian_positions_angstrom": [[5.036, 4.251, -14.154], [2.518, 2.488, -14.125], [2.518, 5.234, -13.483], [5.036, 1.504, -13.435], [5.036, 5.953, -12.096], [2.518, 0.866, -12.059], [1.256, 3.399, -11.767], [3.779, 3.399, -11.767], [3.793, 5.147, -10.964], [1.242, 5.147, -10.964], [1.253, 1.678, -10.904], [3.782, 1.678, -10.903], [2.518, 6.99, -10.526], [0.0, 7.012, -10.526], [5.036, 3.488, -10.35], [2.518, 3.51, -10.347], [3.782, 5.402, -9.481], [1.254, 5.401, -9.481], [2.518, 6.252, -9.432], [1.266, 1.834, -9.435], [3.769, 1.834, -9.434], [5.036, 6.255, -9.415], [5.035, 2.654, -9.306], [2.518, 2.669, -9.303], [3.775, 0.862, -8.222], [1.261, 0.862, -8.224], [3.778, 4.439, -8.217], [1.257, 4.439, -8.215], [5.036, -0.0, -8.172], [2.518, -0.004, -8.175], [2.518, 3.569, -8.121], [5.035, 3.562, -8.124], [1.258, 5.35, -6.944], [3.776, 5.346, -6.943], [3.775, 1.782, -6.935], [1.261, 1.779, -6.933], [5.034, 6.233, -6.921], [2.519, 6.233, -6.925], [2.517, 2.675, -6.894], [5.037, 2.67, -6.896], [1.259, 4.453, -5.672], [3.778, 4.453, -5.668], [3.776, 0.89, -5.672], [1.259, 0.891, -5.667], [2.517, 0.001, -5.668], [5.036, 7.125, -5.666], [2.518, 3.562, -5.651], [0.001, 3.561, -5.653], [3.777, 5.346, -4.408], [1.26, 5.343, -4.41], [2.517, 6.234, -4.409], [5.037, 6.234, -4.409], [1.258, 1.785, -4.404], [3.777, 1.781, -4.406], [2.519, 2.673, -4.401], [5.034, 2.674, -4.402], [0.0, 0.0, -3.147], [3.777, 4.451, -3.147], [0.0, 3.561, -3.147], [3.777, 0.89, -3.147], [2.518, 0.0, -3.147], [1.259, 4.451, -3.147], [2.518, 3.561, -3.147], [1.259, 0.89, -3.147], [1.259, 1.78, -1.888], [0.0, 6.231, -1.888], [1.259, 5.341, -1.888], [0.0, 2.67, -1.888], [3.777, 1.78, -1.888], [2.518, 6.231, -1.888], [3.777, 5.341, -1.888], [2.518, 2.67, -1.888], [2.518, 3.561, -0.629], [1.259, 0.89, -0.629], [2.518, 0.0, -0.629], [1.259, 4.451, -0.629], [0.0, 3.561, -0.629], [3.777, 0.89, -0.629], [0.0, 0.0, -0.629], [3.777, 4.451, -0.629], [3.777, 5.341, 0.629], [2.518, 2.67, 0.629], [3.777, 1.78, 0.629], [2.518, 6.231, 0.629], [1.259, 5.341, 0.629], [0.0, 2.67, 0.629], [1.259, 1.78, 0.629], [0.0, 6.231, 0.629], [0.0, 0.0, 1.888], [3.777, 4.451, 1.888], [0.0, 3.561, 1.888], [3.777, 0.89, 1.888], [2.518, 0.0, 1.888], [1.259, 4.451, 1.888], [2.518, 3.561, 1.888], [1.259, 0.89, 1.888], [1.259, 1.78, 3.147], [0.0, 6.231, 3.147], [1.259, 5.341, 3.147], [0.0, 2.67, 3.147], [3.777, 1.78, 3.147], [2.518, 6.231, 3.147], [3.777, 5.341, 3.147], [2.518, 2.67, 3.147], [1.261, 0.894, 4.402], [3.776, 0.894, 4.401], [2.517, 3.569, 4.405], [1.256, 4.457, 4.41], [3.777, 4.457, 4.411], [2.519, 0.001, 4.406], [5.034, 3.564, 4.409], [5.036, 0.005, 4.404], [1.259, 1.785, 5.651], [3.776, 1.781, 5.653], [2.52, 2.674, 5.665], [1.259, 5.342, 5.671], [5.034, 2.673, 5.67], [3.777, 5.345, 5.67], [0.002, 6.232, 5.667], [2.517, 6.232, 5.673], [1.256, 0.898, 6.894], [3.777, 0.89, 6.895], [3.776, 4.452, 6.925], [1.262, 4.45, 6.926], [2.513, 7.125, 6.935], [0.002, 7.121, 6.932], [2.52, 3.564, 6.942], [5.035, 3.569, 6.943], [1.258, 1.791, 8.122], [3.776, 1.781, 8.123], [3.777, 5.342, 8.174], [1.258, 5.336, 8.174], [2.52, 2.659, 8.217], [5.032, 2.66, 8.215], [2.515, 6.203, 8.221], [0.002, 6.204, 8.223], [1.259, 0.889, 9.302], [3.776, 0.874, 9.306], [3.777, 4.475, 9.416], [0.007, 0.055, 9.435], [2.51, 0.053, 9.434], [1.259, 4.471, 9.432], [5.03, 3.621, 9.481], [2.523, 3.62, 9.482], [1.259, 1.729, 10.346], [3.776, 1.709, 10.35], [3.776, 5.233, 10.527], [1.26, 5.209, 10.525], [-0.007, 7.019, 10.904], [2.524, 7.019, 10.903], [5.019, 3.367, 10.964], [2.534, 3.367, 10.965], [5.033, 1.619, 11.767], [2.52, 1.618, 11.767], [1.259, 6.206, 12.059], [3.776, 4.174, 12.096], [3.777, 6.845, 13.435], [1.259, 3.454, 13.483], [1.259, 0.707, 14.124], [3.776, 2.471, 14.153], [5.027, 5.152, 15.14], [2.525, 5.153, 15.139], [1.257, 2.442, 16.003], [3.775, 0.728, 15.974], [1.258, 6.941, 16.782], [3.775, 3.355, 16.788], [1.257, 4.284, 17.536], [3.775, 6.021, 17.537], [5.034, 1.585, 18.47], [2.516, 1.585, 18.469], [1.256, 6.021, 19.403], [3.774, 4.285, 19.403], [1.256, 3.355, 20.151], [3.774, 6.942, 20.157], [1.256, 0.729, 20.966], [3.774, 2.442, 20.937], [5.041, 5.152, 21.799], [2.507, 5.153, 21.8]]}}], "run_times": ["structure search with the learned potential PET-MAD (178 atoms): 967 s on 16 vCPUs (Intel Xeon).", "r²SCAN relaxation in our DFT code (178 atoms): 641 s on 16 vCPUs (Intel Xeon).", "r²SCAN single point in our DFT code (178 atoms): 795 s on 16 vCPUs (Intel Xeon)."]}